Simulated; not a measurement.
{"formula": "MgIrTaO6", "space_group": "P4_2nm", "property": "Mössbauer parameters", "of": {"nucleus": "193Ir"}, "method": {"name": "r²SCAN", "program": "dft", "known_error": "These runs use the DFT code's usual PAW data, as the ground state did."}, "notes": ["The hyperfine field rests on the calculated magnetic order, leaves out its orbital and dipolar parts, which can be as large, and isn't given as a value. It has hardly been tested at this nucleus, and may be several times off.", "Spin–orbit coupling is left out, which can move the gradients at and beside Ir and Ta. In our tests it moved some heavy elements' by next to nothing, and Bi's in Bi₂Se₃ by over half.", "The gradients are those of the magnetic state, whose order, uneven filling of the orbitals or slight distortion can give a site a gradient or an asymmetry that the structure's symmetry forbids.", "The gradient at Ir depends on how its open d shell is filled, which spin–orbit coupling, left out here, can change. In our tests on four salts of Fe with nearly degenerate d orbitals, the splittings were mostly 1.6 to 3 times too large.", "The remaining notes are on the crystal's structure and ground state.", "The magnetic orders were compared without spin–orbit coupling, which is strong on Ir, and can change which is lowest.", "r²SCAN can choose the wrong magnetic order, or give one to a crystal that really has none."], "caution": "The crystal's structure or ground state is in some doubt; see the notes after the results.", "structure": {"cell": {"a": 4.644, "c": 9.248}, "sites": [["Mg", "2a", 0, 0, 0], ["Ir", "2a", 0, 0, 0.3314], ["Ta", "2a", 0, 0, 0.6642], ["O", "4c", 0.1906, 0.1906, 0.499], ["O", "4c", 0.1993, 0.1993, 0.1725], ["O", "4c", 0.2078, 0.2078, 0.8239]], "relaxed_in": "r²SCAN", "starting_structure": "a calculated one from the Alexandria database"}, "values": {"sites": {"Ir": {"isomer_shift_mm_per_s": -0.23, "quadrupole_splitting_mm_per_s": 4.09, "Vzz_1e21_V_per_m2": 26.3, "asymmetry": 0.23, "Vzz_axis": "at right angles to c (towards a neighbouring O)", "contact_hyperfine_field_T": null}}}, "ground_state": {"method": "r²SCAN", "program": "dft", "energy_above_hull_meV_per_atom": 75, "magnetic_order": "antiferromagnetic"}, "notes_on_the_results": {"notes": ["The parameters are for atoms at rest. Velocities are for the γ ray of 73 keV. The splitting has the sign of eQVzz, for the ground level's tabulated quadrupole moment Q of +751 mb (Stone, IAEA, INDC(NDS)-0833, 2021).", "At Ir the calculation gives a contact hyperfine field of size 62.3 T.", "By Löwdin's projections in the DFT code, Ir's d orbitals hold 6.72 electrons, and dxy + dx²−y² − (dxz + dyz)/2 − dz² is +0.51, with z along the axis of Vzz. These counts move charge from anions to cations, so they compare only between sites with like neighbours, and to about 0.03 electron. A positive imbalance makes Vzz more positive, but uneven p orbitals, which aren't counted, often outweigh it.", "The isomer shift is against Ir metal, from the density at the nucleus by a straight line that is fitted to the measured shifts of 7 sites. So few sites make the known error itself unsure, and five of them are complex ions, which we calculated in salts of our own choice.", "The remaining notes are on the crystal's structure and ground state.", "Without a U, the gap in r²SCAN of a compound with moments on an open d shell can be several times too narrow.", "By the formula's charges, its Ir has four 5d electrons, and in an octahedron spin–orbit coupling usually leaves such an ion with no moment (J = 0). So the real crystal may well have no moments on Ir, and no order of them. In our tests K₂OsBr₆ and Ba₂YIrO₆ kept their moments even with the coupling, though both are really non-magnetic (Warzanowski et al., doi:10.1103/PhysRevB.108.125120, 2023; and Hammerath et al., arXiv:1707.06027, 2017).", "We don't give the band gap with spin–orbit coupling, which is in doubt."]}, "run_times": {"this_property": ["r²SCAN single point with electric field gradients (36 atoms, 100 k-points, spin-polarised): 2.9 min on 4 vCPUs (Intel Xeon).", "r²SCAN single point (36 atoms, 100 k-points, spin-polarised): 39 s on 16 vCPUs (AMD EPYC).", "Together these used 22 vCPU-minutes."]}}